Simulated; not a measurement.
{"formula": "Pd2HfGa", "space_group": "Fm-3m", "property": "relaxed structure and ground state", "method": {"name": "vdW-DF2", "program": "VASP 6.6.1", "in_general": "The crystal is relaxed with density functional theory in VASP, a plane-wave PAW code, using vdW-DF2, a nonlocal van der Waals functional, with spin. DFT starts from a learned potential's guess (PET-MAD or PET-OMat) where that lies near the starting structure, and from the starting structure too where the guess goes far. A few collinear magnetic orders are tried wherever a moment survives, and the relaxation keeps the starting symmetry unless such an order lowers it. All this is at 0 K, for perfectly ordered crystals, without zero-point energy, spin–orbit coupling or a Hubbard U. VASP gives the energies, forces and stresses, and our own optimiser moves the atoms and the cell, with the stress corrected for the finite cutoff."}, "structure": {"cell": {"a": 6.603}, "sites": [["Pd", "8c", 0.25, 0.25, 0.25], ["Hf", "4a", 0, 0, 0], ["Ga", "4b", 0.5, 0.5, 0.5]], "relaxed_in": "vdW-DF2", "starting_structure": "a calculated one from the Alexandria database", "before_relaxation": {"space_group": "Fm-3m", "cell": {"a": 6.421}, "sites": [["Pd", "8c", 0.25, 0.25, 0.25], ["Hf", "4a", 0, 0, 0], ["Ga", "4b", 0.5, 0.5, 0.5]]}}, "values": {"volume_Å3_per_atom": 17.99, "density_g_per_cm3": 10.64, "formation_energy_eV_per_atom": -0.577, "band_gap_eV": 0.0, "magnetic_order": "none"}, "notes_on_the_results": {"notes": ["Relaxed Pd₂HfGa: space group Fm-3m, 4 atoms in the primitive cell, 17.99 Å³ per atom, 10.64 g/cm³", "Neighbours: Pd has 4 Ga at 2.86 Å, 4 Hf at 2.86 Å and 6 Pd at 3.30 Å. Hf has 8 Pd at 2.86 Å and 6 Ga at 3.30 Å. Ga has 8 Pd at 2.86 Å and 6 Hf at 3.30 Å.", "Formation energy: −0.577 eV per atom, from fcc Pd (space group Fm-3m, ferromagnetic in vdW-DF2, unlike the real metal), hcp Hf (space group P6_3/mmc) and α-Ga (space group Cmce).", "Magnetism: no moments. No lower state came from starting with parallel spins.", "Band gap (vdW-DF2): none, so it is a metal. The density of states at the Fermi level, averaged over about 0.1 eV, is 0.65 per eV per atom."]}, "run_times": {"this_calculation": ["The learned potential PET-MAD, first guess at the structure, which DFT may not use (4 atoms): 13 s on 4 vCPUs (Intel Xeon).", "VASP, vdW-DF2 single point, 3 runs (4 atoms, light settings): from 17 s (7×7×7 k-mesh) to 59 s (7×7×7 k-mesh, spin-polarised) on 16 vCPUs, summing to 1.8 min.", "The learned potential PET-OMat, finite-difference Hessian to precondition DFT's relaxation, 2 runs (4 atoms): 9 s each on 4 vCPUs (Intel Xeon).", "VASP, vdW-DF2 relaxation, 2 runs (4 atoms): 63 s (7×7×7 k-mesh, 2 steps) and 1.9 min (12×12×12 k-mesh, 3 steps) on 16 vCPUs (Intel Xeon).", "VASP, vdW-DF2 single point with band energies (4 atoms, 9×9×9 k-mesh, bands at 68 k-points): 43 s on 16 vCPUs (AMD EPYC).", "Together these used 88 vCPU-minutes."]}}